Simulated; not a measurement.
{"formula": "Pt2Ag3", "space_group": "Pm", "property": "orbital make-up of the electronic states", "method": {"name": "r²SCAN, with Löwdin's projections of the states", "program": "our DFT code", "known_error": "In our tests on 61 crystals, our DFT code and VASP agreed within 0.05 eV on a centre and 1 point on a share nine times in ten, but another choice of orbitals often changes a share by 10 to 60% of itself, and typically moves a centre by 0.1 eV, or by 0.3 for an early metal's d and 0.7 for a metal's p."}, "notes": ["Our DFT code projects the states on free atoms' orbitals, made orthogonal by Löwdin's method, and our own script averages over energy, so counts and shares are approximate.", "A shell's centre is the mean energy of the middle 80% of its filled states, over all its element's atoms, and its marks are the means around their 10% and 90% points. Its count includes its share of the bonds, so a formally empty shell has one too.", "Energies are from the Fermi level, and states are counted down to −12 eV. A shell may have gaps between its marks, so its centre is a mean and needn't be a level. Weight in a distant band can pull a mark far out, and the centre too.", "Densities of states are of both spins, and are converged to about 5%, except beside narrow peaks and in dips. Those at the Fermi level are averaged over about 0.1 eV, so beside a steep edge they take in its tail.", "The rest of the states lies in shells that aren't named, such as most elements' outer s, or in no orbital, as between the atoms. Most metals' empty p shells aren't projected on, so their neighbours' counts and shares take in part of that weight.", "These states are calculated without spin–orbit coupling, which would split Pt 5d."], "caution": "The crystal's structure or ground state is in some doubt; see the notes after the results.", "structure": {"cell": {"a": 7.064, "b": 2.806, "c": 8.559, "beta": 106.09}, "sites": [["Pt", "1a", 0, 0, 0], ["Pt", "1a", 0.1928, 0, 0.6072], ["Pt", "1a", 0.399, 0, 0.1835], ["Pt", "1b", 0.2868, 0.5, 0.8957], ["Ag", "1a", 0.5894, 0, 0.7965], ["Ag", "1a", 0.7944, 0, 0.3987], ["Ag", "1b", 0.1001, 0.5, 0.3019], ["Ag", "1b", 0.4869, 0.5, 0.4884], ["Ag", "1b", 0.7029, 0.5, 0.0956], ["Ag", "1b", 0.8878, 0.5, 0.7003]], "relaxed_in": "r²SCAN", "starting_structure": "a calculated one from the Alexandria database"}, "values": {"filled_shells": {"Pt 5d": {"electrons_per_atom": 9.1, "centre_eV": -2.67, "lower_mark_eV": -5.4, "upper_mark_eV": -0.7}, "Ag 4d": {"electrons_per_atom": 9.8, "centre_eV": -4.53, "lower_mark_eV": -6.0, "upper_mark_eV": -2.7}}, "states_at_the_fermi_level_per_eV_per_atom": 0.44, "mean_states_per_eV_per_atom_in_ranges_from_the_fermi_level": {"−1.5 to 0 eV": 0.95, "−0.3 to 0 eV": 0.54, "0 to 0.3 eV": 0.39, "0 to 1.5 eV": 0.3}, "shares_at_the_fermi_level_percent": {"Pt 5d": 65, "Ag 4d": 8, "the rest": 27}, "states_at_the_fermi_level_per_eV_per_atom_of_its_element": {"Pt 5d": 0.71, "Ag 4d": 0.061}}, "ground_state": {"method": "r²SCAN", "program": "our DFT code", "energy_above_hull_meV_per_atom": 39, "magnetic_order": "none"}, "notes_on_the_results": {"notes": ["Within 1.5 eV of the Fermi level the density of states, per eV and atom and averaged over about 0.1 eV, is highest (1.37) at −1.15 eV. Within 1.5 eV of the Fermi level it is lowest (0.26) at +1.10 eV.", "The remaining notes are on the crystal's structure and ground state.", "Another structure of this formula, one from Alexandria in space group R-3m, lies 38 meV per atom below the crystal."]}, "run_times": {"this_property": ["Our DFT code, r²SCAN single point with density of states (10 atoms, 390 k-points, 1,840-point k-mesh for the density of states): 2.9 min on 16 vCPUs (Intel Xeon)."]}}